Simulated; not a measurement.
{"formula": "Sc2Ti3TaN6", "space_group": "C2/m", "property": "relaxed structure and formation energy", "method": {"name": "r²SCAN", "program": "dft", "known_error": "On compounds other than oxides and halides in our tests, it missed measured formation enthalpies by 0.06 eV per atom and volumes by 1.6% on average. Its competing phases and elements may have used any of our builds. Put on one zero, their energies agreed within 0.13 meV per atom in nine of ten, but about one magnetic run in fifty ended in another state."}, "notes": ["A learned potential took the relaxation's first steps, and DFT finished it. No distortion of lower symmetry was looked for, except any that an order of spins or orbitals brings, so the crystal may be unstable against one.", "The values with spin–orbit coupling rest on a further run, with no atom moved. All the others leave it out.", "The hull is built from a list of measured and predicted phases of these elements, in the same method. Most of those were relaxed by a learned potential and then loosely by DFT, which in a few left the potential's cell as it was.", "In our tests the cohesive energies of 22 transition metals missed by 0.4 eV per atom on average, and a compound carries its elements' errors in proportion.", "The states at the Fermi level are averaged over about 0.1 eV.", "A label such as Ti1 counts that element's sites, in the structure's order.", "The formation energy is relative to hcp Sc (ferromagnetic in r²SCAN, unlike the real metal; the moments lower that metal by about 40 meV per Sc atom), ω-Ti (lower in r²SCAN than its usual form), bcc Ta and N₂ molecules.", "Our list of phases has no other structure of this formula, so none was compared."], "structure": {"cell": {"a": 5.312, "b": 9.199, "c": 5.307, "beta": 109.52}, "sites": [["Sc", "4g", 0, 0.1665, 0], ["Ti", "2c", 0, 0, 0.5], ["Ti", "4h", 0, 0.3291, 0.5], ["Ta", "2b", 0, 0.5, 0], ["N", "4i", 0.2575, 0, 0.2615], ["N", "8j", 0.2496, 0.1649, 0.744]], "relaxed_in": "r²SCAN", "before_relaxation": {"source": "a calculated one from the Alexandria database", "space_group": "C2/m", "cell": {"a": 5.337, "b": 9.243, "c": 5.331, "beta": 109.47}, "sites": [["Sc", "4g", 0, 0.1666, 0], ["Ti", "2c", 0, 0, 0.5], ["Ti", "4h", 0, 0.3291, 0.5], ["Ta", "2b", 0, 0.5, 0], ["N", "4i", 0.2575, 0, 0.2615], ["N", "8j", 0.2499, 0.165, 0.7439]]}}, "values": {"formation_energy_eV_per_atom": -1.905, "energy_above_hull_meV_per_atom": 54, "cohesive_energy_eV_per_atom": 6.8, "band_gap_eV": 0.0, "states_at_fermi_level_per_eV_per_atom": 0.31, "unenhanced_sommerfeld_coefficient_mJ_per_K2_per_mol_of_atoms": 0.73, "density_g_per_cm3": 6.77, "volume_Å3_per_atom": 10.18, "magnetic_order": "none", "formation_energy_with_spin_orbit_eV_per_atom": -1.903, "band_gap_with_spin_orbit_eV": 0.0, "states_at_fermi_level_with_spin_orbit_per_eV_per_atom": 0.31, "dimensions_of_bonding": 3, "is_polar": false, "nearest_neighbours_Å": {"Ti–N": 2.14, "Ta–N": 2.17, "Sc–N": 2.19}, "neighbours": {"Sc": "6 N (4 at 2.19 and 2 at 2.21 Å), 6 Ti (2 at 3.05 and 4 at 3.06 Å), 3 Sc (1 at 3.06 and 2 at 3.07 Å) and 3 Ta at 3.07 Å [ScN₆ octahedron]", "Ti1": "6 N (4 at 2.14 and 2 at 2.15 Å), 6 Ti (2 at 3.03 and 4 at 3.09 Å), 2 Ta at 3.06 Å and 4 Sc at 3.06 Å [TiN₆ octahedron]", "Ti2": "6 N (4 at 2.14 and 2 at 2.15 Å), 6 Ti (3 at 3.03, 2 at 3.09 and 1 at 3.14 Å), 4 Sc (2 at 3.05 and 2 at 3.06 Å) and 2 Ta at 3.08 Å [TiN₆ octahedron]", "Ta": "6 N (4 at 2.17 and 2 at 2.19 Å), 6 Ti (2 at 3.06 and 4 at 3.08 Å) and 6 Sc at 3.07 Å [TaN₆ octahedron]", "N1": "3 Ti at 2.15 Å, 1 Ta at 2.19 Å and 2 Sc at 2.21 Å", "N2": "3 Ti at 2.14 Å, 1 Ta at 2.17 Å and 2 Sc at 2.19 Å"}, "lowest_mixture_of_other_formulas": [{"formula": "TiN", "space_group": "Fm-3m", "share_of_atoms": 0.5, "formation_energy_eV_per_atom": -1.943, "structure_is_from": "the Materials Project"}, {"formula": "ScTaN2", "space_group": "P6_3/mmc", "share_of_atoms": 0.292, "formation_energy_eV_per_atom": -1.867, "structure_is_from": "the Materials Project"}, {"formula": "Sc9TaN10", "space_group": "P-1", "share_of_atoms": 0.208, "formation_energy_eV_per_atom": -2.13, "structure_is_from": "our own calculations"}], "energy_above_that_mixture_meV_per_atom": 54}, "notes_on_the_results": {"notes": ["Through its 6 N, Sc shares edges with 3 Sc, 6 Ti and 3 Ta, and corners with 6 Ti. Through its 6 N, each Ti shares edges with 4 Sc, 6 Ti and 2 Ta, and corners with 4 Sc and 2 Ta. Through its 6 N, Ta shares edges with 6 Sc and 6 Ti, and corners with 6 Ti.", "No lower state came from starting with parallel or opposed spins."]}, "run_times": {"relaxation_and_ground_state": ["The learned potential PET-MAD, first guess at the structure, which DFT may not use (12 atoms): 9 s on 4 vCPUs (AMD EPYC).", "r²SCAN single point, 3 runs (12 atoms): from 7 s (288 k-points, light settings) to 15 s (84 k-points, spin-polarised) on 4 vCPUs (AMD EPYC), summing to 33 s.", "r²SCAN single point, 9 runs: from 7 s to 16 s (both of those: 12 atoms, 288 k-points, spin-polarised, light settings) on 16 vCPUs (AMD EPYC), summing to 1.7 min.", "r²SCAN relaxation, 2 runs (12 atoms): 12 s (288 k-points, 5 steps) and 13 s (768 k-points, 4 steps) on 16 vCPUs (AMD EPYC).", "r²SCAN single point with band energies (12 atoms, 448 k-points, bands at 498 k-points): 14 s on 16 vCPUs (AMD EPYC).", "r²SCAN single point with density of states (12 atoms, 180 k-points, 1,440-point k-mesh for the density of states): 8 s on 16 vCPUs (AMD EPYC).", "r²SCAN+SOC single point with density of states (12 atoms, 180 k-points, 1,440-point k-mesh for the density of states): 36 s on 16 vCPUs (AMD EPYC).", "Together these used 52 vCPU-minutes."]}}